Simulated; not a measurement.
{"formula": "Ba3Sr3Sb2P4", "space_group": "P-62m", "property": "relaxed structure and formation energy", "method": {"name": "r²SCAN+rVV10", "program": "dft"}, "notes": ["A learned potential took the relaxation's first steps, and DFT finished it. No distortion of lower symmetry was looked for, except any that an order of spins or orbitals brings, so the crystal may be unstable against one.", "The values with spin–orbit coupling rest on a further run, with no atom moved. All the others leave it out.", "The hull is built from a list of measured and predicted phases of these elements, in the same method. Most of those were relaxed by a learned potential and then loosely by DFT, which in a few left the potential's cell as it was.", "Our list of phases has no other structure of this formula, so none was compared.", "Without spin–orbit coupling, a narrow gap in r²SCAN+rVV10 of a compound of Sb, Te, Hg or Tl can be too wide as well as too narrow.", "With spin–orbit coupling a gap in r²SCAN+rVV10 is usually too narrow, so it needn't be nearer the real one than the gap without."], "caution": "Some of these results are doubtful; see the notes after them.", "structure": {"cell": {"a": 8.475, "c": 6.476}, "sites": [["Ba", "3f", 0.3776, 0, 0], ["Sr", "3g", 0.6697, 0, 0.5], ["Sb", "2e", 0, 0, 0.2197], ["P", "4h", "1/3", "2/3", 0.3216]], "relaxed_in": "r²SCAN+rVV10", "before_relaxation": {"source": "a calculated one from the Open Quantum Materials Database", "space_group": "P-62m", "cell": {"a": 8.553, "c": 6.483}, "sites": [["Ba", "3f", 0.3751, 0, 0], ["Sr", "3g", 0.6673, 0, 0.5], ["Sb", "2e", 0, 0, 0.2245], ["P", "4h", "1/3", "2/3", 0.321]]}}, "values": {"formation_energy_eV_per_atom": -1.219, "energy_above_hull_meV_per_atom": 35, "cohesive_energy_eV_per_atom": 3.91, "band_gap_eV": 0.6, "gap_is_direct": false, "least_direct_gap_eV": 0.9, "density_g_per_cm3": 4.3, "volume_Å3_per_atom": 33.57, "magnetic_order": "none", "formation_energy_with_spin_orbit_eV_per_atom": -1.22, "band_gap_with_spin_orbit_eV": 0.49, "least_direct_gap_with_spin_orbit_eV": 0.87, "dimensions_of_bonding": 3, "is_polar": false, "nearest_neighbours_Å": {"P–P": 2.31, "Sb–Sb": 2.85, "Sr–P": 3.06, "Ba–P": 3.38}, "neighbours": {"Ba": "4 P at 3.38 Å and 2 Sb at 3.50 Å [BaP₄, all to one side, with angles of 76, 93 and 144°]", "Sr": "4 P at 3.06 Å and 2 Sb at 3.34 Å [SrP₄, all to one side, with angles of 44, 106 and 124°]", "Sb": "1 Sb at 2.85 Å, 3 Sr at 3.34 Å and 3 Ba at 3.50 Å", "P": "1 P at 2.31 Å, 3 Sr at 3.06 Å and 3 Ba at 3.38 Å"}, "lowest_mixture_of_other_formulas": [{"formula": "Ba5Sb4", "space_group": "Cmce", "share_of_atoms": 0.375, "formation_energy_eV_per_atom": -1.316, "structure_is_from": "the Materials Project"}, {"formula": "SrP", "space_group": "P-62m", "share_of_atoms": 0.333, "formation_energy_eV_per_atom": -1.258, "structure_is_from": "the Materials Project"}, {"formula": "Sr3P4", "space_group": "Fdd2", "share_of_atoms": 0.194, "formation_energy_eV_per_atom": -1.16, "structure_is_from": "the Materials Project"}, {"formula": "Ba3P4", "space_group": "Fdd2", "share_of_atoms": 0.097, "formation_energy_eV_per_atom": -1.186, "structure_is_from": "the Materials Project"}], "energy_above_that_mixture_meV_per_atom": 35}, "notes_on_the_results": {"notes": ["With a gap as narrow as this crystal's, r²SCAN+rVV10 can put the wrong valley lowest, as it does in Ge.", "Through its 4 P, Ba shares edges with 4 Ba and 2 Sr, and corners with 8 Sr. Through its 4 P, Sr shares edges with 2 Ba and 4 Sr, and corners with 8 Ba. That count leaves out Sb.", "The formation energy is relative to bcc Ba, fcc Sr (ferromagnetic in r²SCAN+rVV10, unlike the real metal; the moments lower that metal by about 8 meV per Sr atom), rhombohedral Sb and black P (measured enthalpies usually start from red P or else from white P, which lies higher).", "No moments survive from a start with parallel spins.", "The band gap is indirect, from Γ to A. The least direct gap lies at A."], "on_the_method": {"known_error": "On compounds with a large volume per atom in our tests, it missed measured formation enthalpies by 0.06 eV per atom and volumes by 1.7% on average. Its competing phases and elements may have used any of our builds. Put on one zero, their energies agreed within 0.13 meV per atom in nine of ten, but about one magnetic run in fifty ended in another state."}}, "run_times": {"relaxation_and_ground_state": ["The learned potential PET-MAD, first guess at the structure, which DFT may not use (12 atoms): 11 s on 4 vCPUs (AMD EPYC).", "r²SCAN+rVV10 single point, 3 runs (12 atoms): from 13 s (36 k-points) to 24 s (36 k-points, spin-polarised) on 4 vCPUs (AMD EPYC), summing to 59 s.", "r²SCAN+rVV10 relaxation, 2 runs (12 atoms, 5 steps): 13 s (80 k-points) and 13 s (150 k-points) on 16 vCPUs (AMD EPYC).", "r²SCAN+rVV10 single point with band energies (12 atoms, 80 k-points, bands at 64 k-points): 14 s on 16 vCPUs (AMD EPYC).", "r²SCAN+rVV10 single point with band energies, 2 runs (12 atoms, 80 k-points): 17 s (bands at 6 k-points) and 26 s (bands at 21 k-points) on 4 vCPUs (AMD EPYC).", "r²SCAN+rVV10+SOC single point with band energies, 2 runs (12 atoms, 36 k-points): 18 s (bands at 9 k-points) and 18 s (with a search for the band edges over many further k-points) on 16 vCPUs (AMD EPYC).", "Together these used 28 vCPU-minutes."]}}